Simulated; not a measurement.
{"formula": "YScO3", "space_group": "Pnma", "property": "point defect", "of": {"defect": "interstitial Sc"}, "method": {"name": "r²SCAN supercell at one k-point, searched from several starting structures in PBEsol, relaxed in VASP, given its energies by single points in our DFT code, corrected for its size, and set against HSE06's band edges", "program": "VASP 6.6.1 for the supercells' structures, with our DFT code for their energies, our DFT code for the band edges and the permittivity, and pydefect 0.10.1 for the correction", "known_error": "This sort of defect wasn't checked systematically, but donors' levels deeper than 0.1 eV were 0.4 eV from measured ones on average, and anion vacancies' 0.6 eV; formation energies were 0.5 eV off for Schottky and Frenkel pairs, nearly all in halides, and a like calculation of neutral oxygen vacancies was 0.8 eV off. All those tests but the oxygen vacancies' had VASP's energies for the supercells, and not our DFT code's. The cells weren't relaxed again in our DFT code, which would usually change the energies only slightly. A capture's relaxation and emission peak are more sensitive to that."}, "notes": ["Charges from +3 to −3 were calculated, in a supercell of 80 atoms whose images lie 10.8 Å apart. There, at one mean-value k-point, away from Γ, VASP relaxed 17 defect structures with PBEsol, and then, with r²SCAN, the best at each charge that the defect held. A relaxation stops, often at its first step in the second functional, once it is predicted to gain under 4 meV more in the first or 8 meV in the second, and that gain is counted. One that runs out of steps may have up to 50 meV left. The size correction (after Kumagai and Oba) uses a static permittivity of 21 to 34 by axis.", "Where Sc has a partly filled d or f shell, its levels are less sure, since r²SCAN misplaces such a shell.", "Each charge's spin was chosen in PBEsol, at a k-point that splits degenerate levels, so a higher one may be the true one. Only its likeliest places were calculated, so a lower one may have been missed. Only the nearest neighbours are listed, so longer bonds may be left out. HSE06 often makes so wide a gap too narrow, by a few tenths of an eV or, in the widest, by over 2 eV, so levels may lie further from one edge or both than is given, and one just inside the true gap may be missed. The edges' error also passes into the formation energies of charged states, and of those with a shallow or localised carrier.", "The remaining notes are on the crystal's structure and ground state.", "The gap in r²SCAN is typically 20 to 30% too narrow, by our tests."], "caution": "Some of these results are doubtful; see the notes after them.", "structure": {"cell": {"a": 5.712, "b": 7.911, "c": 5.421}, "sites": [["Y", "4c", 0.0631, 0.25, 0.4803], ["Sc", "4a", 0, 0, 0], ["O", "4c", 0.4433, 0.25, 0.6292], ["O", "8d", 0.1939, 0.5677, 0.691]], "relaxed_in": "r²SCAN", "starting_structure": "a calculated one from the Materials Project"}, "values": {"host_band_gap_eV": 6.33, "stable_charges": null, "transition_levels": [{"charges": "+3/+2", "above_valence_band_eV": 4.27, "below_conduction_band_eV": 2.06}, {"charges": "+2/+1", "above_valence_band_eV": null, "below_conduction_band_eV": null}, {"charges": "+1/0", "above_valence_band_eV": null, "below_conduction_band_eV": null}], "formation_energy_with_fermi_level_at_valence_band_top_eV": {"+3": -8.33, "+2": -4.06, "+1": 0.59, "0": null}, "formation_energy_with_fermi_level_in_mid_gap_eV": 1.17, "growth_for_these_energies": {"favours_the_defect": "most", "chemical_potentials_from_elements_at_0_K_eV": {"Sc": 0.0}, "in_equilibrium_with": ["the phases into which the crystal would decompose, in its place", "elemental Sc"]}, "opposite_growth": {"chemical_potentials_from_elements_at_0_K_eV": {"Sc": -7.99}, "in_equilibrium_with": ["the phases into which the crystal would decompose, in its place", "O₂ gas at 1000 K and 1 bar", "solid Y₃ScO₆ (structure by analogy)"], "adds_to_formation_energy_eV": 7.99}, "unpaired_electrons": {"+3": 0, "+2": 1, "+1": 0, "0": null}, "capture_of_a_carrier": {"charge_before": 2, "captures": "hole", "zero_phonon_line_eV": 4.27, "relaxation_energy_eV": null, "mean_phonon_energy_meV": null, "huang_rhys_factor": null, "classical_barrier_to_nonradiative_capture_eV": null, "emission_peak_if_radiative_eV": null, "emission_width_at_300_K_eV": null}}, "ground_state": {"method": "r²SCAN", "program": "our DFT code", "energy_above_hull_meV_per_atom": 15, "magnetic_order": "none"}, "notes_on_the_results": {"notes": ["Aligned by the mean electrostatic potential, HSE06's valence-band top lies 0.71 eV below r²SCAN's, and its conduction-band bottom 0.54 eV above r²SCAN's, whose gap is 5.08 eV with the supercell's settings. Unless it is said below, a deep level stays put while those edges move, so its depth changes by that edge's shift.", "The formation energies and levels are from single points in our DFT code with r²SCAN, at the same k-point, on the structures that VASP relaxed: the perfect cell's and the defect's at charges of +3, +2, +1, 0, −1, −2 and −3. The elements' energies are our DFT code's too, as the chemical potentials are. The structures, the spins, the orbitals that decide which states count and the relaxation that follows a capture are VASP's. So are r²SCAN's own gap and band edges above, and the energy by which the perfect crystal traps a carrier, which therefore compares only roughly with the energies here.", "At a charge of +3, it has 5 O at 1.88 to 2.21 Å. At a charge of +2, with one unpaired electron and 72% of the atoms' spin on one Sc and one Y, it has 5 O at 1.94 to 2.24 Å, and one Y atom has moved 0.7 Å away from it. At a charge of +1, it has 5 O at 1.94 to 2.24 Å, and one Y atom has moved 0.7 Å away from it. At a charge of 0, with one unpaired electron and 57% of the atoms' spin on two Sc, it has 5 O at 2.00 to 2.23 Å. At a charge of −2, with one unpaired electron and 68% of the atoms' spin on three Sc and one Y, it has 5 O at 2.03 to 2.26 Å, and one O atom has moved 0.9 Å away from it.", "These energies put the crystal 15 meV per atom above its competing phases of other formulas, which is within the functional's error, so it is taken as level with them, which narrows the chemical potentials' range or fixes them.", "At a charge of +2 the defect can capture a hole from the valence-band top, which frees 4.27 eV. The energy that the atoms then give to phonons is too sensitive to the small forces that were left on the initial structure, so it isn't given, and nor is what follows from it. Any error in HSE06's gap passes into these energies. The hole is taken from its band's edge, though by this method it first traps itself in this crystal, by 0.47 eV, which would lower the zero-phonon line by as much.", "At a charge of −2, but for the move of the conduction-band bottom to HSE06's, electrons are bound hardly more deeply than in the perfect crystal, if at all, and may lie on the host. So that charge isn't counted. Whether a charge more negative than 0 is stable isn't known, since that turns on an energy that this method can't give.", "These numbers aren't settled, and are only for information. With the Fermi level at the valence-band top, the formation energy came out at 11.25 eV at a charge of −1, 16.62 eV at −2 and 22.41 eV at −3.", "O₂ is taken as no richer than at 1000 K and 1 bar, and all else is at 0 K. With the Fermi level near enough to the valence-band top its energy is below zero, so it would form until it had pushed the Fermi level back.", "At some charges this defect may be lower with a carrier that traps itself beside it, since such a trap wasn't sought at every charge. So the values that this is likeliest to change aren't given, and the others are for the structures that were found."]}, "run_times": {"this_property": ["Our DFT code, r²SCAN single point, 9 runs: from 6 s (20 atoms, 36 k-points) to 91 s (81 atoms, 1 k-point, spin-polarised, charged cell) on 4 vCPUs, summing to 6.2 min.", "Our DFT code, HSE06 single point with band energies (20 atoms, 24 k-points, bands at 1 k-point): 37 s on 16 vCPUs (AMD EPYC).", "Our DFT code, r²SCAN single point with band energies (20 atoms, 90 k-points, bands at 4 k-points): 14 s on 4 vCPUs (AMD EPYC).", "Our DFT code, r²SCAN DFPT Γ-point phonons, permittivity and Born charges with their ground state (20 atoms, 36 k-points, further k-points of its own for the field's response): 38 s on 16 vCPUs (AMD EPYC).", "pydefect, finite-size charge corrections, 22 runs: 1 to 3 s each on 4 vCPUs (AMD EPYC), summing to 47 s.", "Its runs, timed or not, include those on the perfect crystal, and any on an element, but not those behind its hull of competing phases."]}}